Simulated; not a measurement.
{"fragment": "SiH2Cl2", "formula": "SiH2Cl2", "covered_by": "N(CH3)2*, 5 in the cell, or 4.0 a nm²", "face": "tetragonal WSi₂(112)", "about": "Part of a network of reactions for the thermal atomic layer deposition of WSi2 on itself. The slab was cut from the crystal at rev-vdW-DF2's lattice (a = 3.226, c = 7.858 Å), and is 8.4 Å thick, with its lowest 57% of atoms held and Si outermost. In rev-vdW-DF2 it had the lowest surface energy of 19 endings of 9 low-index faces that aren't polar, each in its smallest cell, at chemical potentials midway between those of the film's equilibria with its two neighbouring solids. In rev-vdW-DF2's tests of this slab with Cl, CO and an adatom, a finer k-mesh than the energies' moved an energy of adsorption by up to 0.005 eV (0.3%), a wider cell (where the site was the same) by 0.04 eV (2.4%), and more held layers by 0.09 eV (5.5%), where the percentages are of those energies' mean size. Its outer atoms shift off their symmetric places, in patterns that lie within 0.02 eV a cell of one another. The film is taken to be this form of the crystal, though it may grow in another, or be amorphous.", "method": "Plane-wave PAW DFT in our DFT code. rev-vdW-DF2 made the structures and vibrations, from starts that learned potentials proposed, and r²SCAN+rVV10, optB88-vdW and RPBE are single points on those structures. optB88-vdW is close kin to rev-vdW-DF2, so their agreement shows little. RPBE has no dispersion, so it binds large fragments too weakly, to the slab and to each other. A star marks what is adsorbed. Energies are electronic, with no zero-point energy unless they say so. PET-MAD ran with D3 dispersion. The slab is W24Si60, with its lowest 48 atoms held, in a cell of 1.24 nm² by 30 Å, with a dipole correction. Its k-mesh is 2×2 shifted for structures and 3×3 for energies, which are extrapolated from a Gaussian smearing of 0.2 eV. Each energy had a search for lower electronic states. rev-vdW-DF2's also tested for a magnet, and the other methods have spin only where it found one. In a bond or a structure the slab's atoms are marked (s) and the layer's (l), and z is from the slab's highest atom under the layer alone. Atoms count as bonded within 1.22 times the sum of their covalent radii plus 0.1 Å, and hollows of different stacking aren't told apart. Wavenumbers are with the slab held still, so by the reduced mass the stretch of a bond to one of its atoms is too low, by up to about half where that atom is much the lighter. The layer is held still too, so the stretch of a heavy atom's bond to one of its light atoms can be several times too low. The layer's copies are spectators, and whatever the equation names is added to them. Every structure has that same count, which stay whole on the slab but are arranged anew, and its energy is taken against the layer alone, as its own search arranged it, which needn't be the lowest way. What is added can squeeze the spectators into the rest of a small cell, which can cost more than on a wide face at this coverage. Only a metal atom that is added, bare or in a complex, may bond to spectators, and not if one of its ligands is their like. Any other bond to one counts as another species, and so as another step. Whether such a layer would form, or last at a process's temperature, isn't tested here.", "the_layer_alone_in_rev-vdW-DF2": {"copies_by_their_bonds": {"N to 1 Si": 5}}, "known_errors": ["Against 9 binding energies of H, O and small molecules on Ru, Rh and Ir, derived from measurements, the mean absolute error was 0.33 eV (29% of the mean size) in rev-vdW-DF2, 0.49 (43%) in r²SCAN+rVV10, 0.33 (29%) in optB88-vdW and 0.29 (25%) in RPBE. In rev-vdW-DF2, all of them were too strong. RPBE's error is mostly that of NH₃ and two alkanes, which it binds too weakly or not at all. In rev-vdW-DF2, 7 differences between them of over 0.2 eV (0.61 on average) were 25% off, and 100% had the right sign. So rev-vdW-DF2 missed our pass mark (0.2 eV and 25%, with differences under 50% off and 85% right in sign). Trends between faces are barely tested. No measured case had a halogen, a precursor or a large ligand, or was on Mo or a compound.", "That check is of clean faces. Among spectators only two values were checked, water's binding among O on Ru and CO's barrier to burning among O on Rh (with 0.44 of a layer, against the measured 0.5), and the mean absolute error was 0.18 eV (20% of the mean size) in rev-vdW-DF2, 0.33 (37%) in r²SCAN+rVV10, 0.18 (21%) in optB88-vdW and 0.27 (30%) in RPBE. These are too few for a pass.", "A lower arrangement may exist. A fragment that is no step's reactant has seldom had such a start.", "Of 161 random states and tops on covered faces, a search twice as long from another seed found one lower by over 0.1 eV for 29 (18%), by 1.12 eV at most, and only a higher one for 25. It found one for 1 of the 2 that had none.", "In 14 random cases with no spin in the narrower cells, VASP's r²SCAN+rVV10 gave the saddles' heights over their two ends within 0.008 eV of this program's on average (1.0% of their mean size), and 0.04 eV at worst."], "search": "The learned potential PET-MAD relaxed 56 starts, and then 32 changes to the lowest. The starts brought the free molecule down onto the layer or into a hole in it, or took its poses from the clean face, so a lower form may lie behind a barrier. Another learned potential relaxed the lowest again. DFT relaxed 5 of the proposed structures.", "reaction": "SiH2Cl2(g) → SiH2Cl2*", "its_energy_eV": {"covered": {"rev-vdW-DF2": -0.32, "r²SCAN+rVV10": -0.38, "optB88-vdW": -0.46, "RPBE": 0.3, "range": "0.76 eV, 208% of their mean size (0.14 eV without RPBE)", "signs": "differ, but only by RPBE's"}, "clean": {"rev-vdW-DF2": -0.38, "r²SCAN+rVV10": -0.39, "optB88-vdW": -0.46, "RPBE": 0.18}}, "rise_from_the_clean_face_eV": {"rev-vdW-DF2": 0.06, "r²SCAN+rVV10": 0.01, "optB88-vdW": 0.0, "RPBE": 0.13, "range": "0.13 eV, of values near zero (0.06 eV without RPBE)", "signs": "too near zero to tell"}, "in_rev-vdW-DF2": {"bonded": "it lies clear of the slab", "bonded_on_the_clean_face": "no bond to the slab", "bonds_to_the_slab_Å": "none, and the nearest contact is 4.17 Å", "own_bonds_Å": {"Cl1–Si2": 2.06, "Si2–H3": 1.48, "Si2–H4": 1.48, "Si2–Cl5": 2.06}, "bader_charge_e": -0.01, "bader_charges_e": {"Cl1": -0.75, "Si2": 2.74, "H3": -0.64, "H4": -0.62, "Cl5": -0.74}, "work_function_eV": {"the_layer_alone": 3.69, "with_it": 3.83}, "wavenumbers_cm-1": "19 35 36 41 52 110 180 494 551 590 698 840 919 2194 2227", "to_the_nearest_spectators_Å": ["H4–H(l) 2.51", "Si2–H(l) 3.00", "Si2–H(l) 3.04"], "structure_Å": "Cl1 0.00 0.00 5.88; Si2 -0.87 -1.44 4.70; H3 -1.13 -2.63 5.55; H4 0.02 -1.71 3.55; Cl5 -2.68 -0.77 3.98; H(l) 2.38 -0.87 3.27; H(l) -0.71 -4.19 3.49; H(l) -0.19 0.44 2.41"}, "run_times": ["a search for a fragment's layers with the learned potential PET-MAD (165 atoms): 5,395 s on 16 vCPUs (AMD EPYC).", "anneals by molecular dynamics, and relaxations with a learned potential, and not DFT (129 atoms): 86 s on one shared H100.", "relaxations with a learned potential, and not DFT, 2 runs (129 to 134 atoms): 1 to 2 s each on one shared H100.", "rev-vdW-DF2 relaxation of a slab in our DFT code, 10 runs (129 to 134 atoms): 134 to 519 s each on 16 vCPUs (AMD EPYC, Intel Xeon).", "rev-vdW-DF2 single point on a slab in our DFT code, with a search for lower electronic states, 4 runs (129 to 134 atoms): 27 to 313 s each on 16 vCPUs (AMD EPYC).", "a search for a fragment's poses with the learned potential PET-MAD (89 atoms): 483 s on 16 vCPUs (AMD EPYC).", "a search for a fragment's poses among spectators with the learned potential PET-MAD (134 atoms): 925 s on 16 vCPUs (Intel Xeon).", "r²SCAN+rVV10 single point on a slab in our DFT code, with a search for lower electronic states, 2 runs (129 to 134 atoms): 130 to 183 s each on 16 vCPUs (AMD EPYC).", "optB88-vdW single point on a slab in our DFT code, with a search for lower electronic states, 2 runs (129 to 134 atoms): 50 to 58 s each on 16 vCPUs (AMD EPYC).", "RPBE single point on a slab in our DFT code, with a search for lower electronic states, 2 runs (129 to 134 atoms): 61 to 64 s each on 16 vCPUs (AMD EPYC, Intel Xeon).", "rev-vdW-DF2 force constants of an adsorbate by finite differences in our DFT code (134 atoms): 435 s on 16 vCPUs (AMD EPYC)."]}